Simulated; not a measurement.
{"formula": "Ba4In6O13", "space_group": "Iba2", "property": "second-order optical susceptibility", "method": {"name": "r²SCAN perturbation theory to third order, for the electrons at low frequency with the ions held", "program": "The DFT code, with our own scripts for the figures over directions", "known_error": "In our tests on CdTe, ZnGeP₂, GaAs and ZnO, whose gaps in r²SCAN are under 1.5 eV, the largest entries were 1.2, 1.2, 1.35 and 3.2 times those measured with infrared light (ZnO's by Zu et al., arXiv:2304.14532), and a smaller entry was far rougher."}, "notes": ["The response has local fields but no excitons, and keeps r²SCAN's own gap, which is about 0.9 eV on its k-mesh, though a mesh can miss the band edges.", "d is half of χ⁽²⁾, in Voigt's notation with x, y and z along a, b and c. Symmetry, and Kleinman's at low frequency, gives the entries that aren't listed, and all change sign in the inverted crystal.", "A powder's d is Kurtz and Perry's root mean square over orientations, which ignores phase matching. The largest d is a size, without its sign.", "The remaining notes are on the crystal's structure and ground state.", "The gap of an oxide of Zn, Cd, In or tetravalent Sn in r²SCAN is often half the real one."], "values": {"powder_d_pm_per_V": 2.11, "largest_d_with_pump_and_harmonic_polarised_alike_pm_per_V": 3.35, "light_polarised_for_that_d": "at θ = 33° from z and φ = 90° from x", "d_pm_per_V": {"d33": -3.15, "d32": -2.0, "d31": -0.28}, "refractive_indices_for_light_polarised": {"along a": 2.064, "along b": 2.117, "along c": 2.065}, "miller_ratio_pm_per_V": 0.057}, "structure": {"cell": {"a": 11.88, "b": 21.009, "c": 5.822}, "sites": [["Ba", "8c", 0.1234, 0.3362, 0], ["Ba", "8c", 0.1313, 0.1559, 0.007], ["In", "8c", 0.1061, 0.4523, 0.5023], ["In", "8c", 0.124, 0.2471, 0.5014], ["In", "8c", 0.1284, 0.0368, 0.5635], ["O", "4a", 0, 0, 0.2895], ["O", "8c", 0.0035, 0.2404, 0.7581], ["O", "8c", 0.0774, 0.4545, 0.8696], ["O", "8c", 0.117, 0.3547, 0.4813], ["O", "8c", 0.1322, 0.1319, 0.4981], ["O", "8c", 0.2195, 0.0351, 0.8968], ["O", "8c", 0.2492, 0.2472, 0.2497]], "relaxed_in": "r²SCAN", "starting_structure": "a calculated one from the Materials Project"}, "ground_state": {"method": "r²SCAN", "program": "dft", "energy_above_hull_meV_per_atom": 32, "magnetic_order": "none"}, "notes_on_the_results": {"notes": ["Miller's ratio is the powder's d over the cube of the mean linear susceptibility. The run bounds its own numerical error at 0.02 pm/V in an entry of d."]}, "run_times": {"this_property": ["r²SCAN DFPT Raman tensors and χ⁽²⁾ with their ground state (46 atoms, 16 k-points, 128-point k-mesh for the density and further k-points of its own for the field's response): 70 min on 16 vCPUs (AMD EPYC)."]}}